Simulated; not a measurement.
{"formula": "FeB", "space_group": "Pnma", "property": "relaxed structure and ground state", "method": {"name": "B3LYP", "program": "dft", "in_general": "The crystal is relaxed with density functional theory in a plane-wave PAW code, using B3LYP, a hybrid functional that was fitted to molecules, with a fifth of exact exchange, with spin. DFT starts from a learned potential's guess (PET-MAD or PET-OMat) where that lies near the starting structure, and from the starting structure too where the guess goes far. A few collinear magnetic orders are tried wherever a moment survives, and the relaxation keeps the starting symmetry unless such an order lowers it. All this is at 0 K, for perfectly ordered crystals, without zero-point energy, spin–orbit coupling, a Hubbard U or long-range dispersion forces. Here r²SCAN relaxes each crystal first and searches its magnetic orders. B3LYP then relaxes it again on a coarser k-mesh, and its energy is corrected to the usual mesh by the change that r²SCAN shows between the two. In HSE06, where we tested it, that leaves an error of about 2 meV per atom in an insulator, and up to 20 in a metal. Where both functionals give a crystal no moments and a gap of over 0.15 eV, and r²SCAN shows that the coarser mesh displaces its structure, that is corrected in the same way.", "caveats": ["In a magnetic alloy or element, B3LYP has several states of the d orbitals, and one of lower symmetry may lie below this one. In our tests in HSE06 one did in four of eight such metals, by 0.04 to 0.21 eV per atom. Opposed spins can themselves lower the symmetry and reach such a state, so the difference between the two orders may be off by as much."]}, "notes": ["In a magnetic alloy or element, B3LYP has several states of the d orbitals, and one of lower symmetry may lie below this one. In our tests in HSE06 one did in four of eight such metals, by 0.04 to 0.21 eV per atom. Opposed spins can themselves lower the symmetry and reach such a state, so the difference between the two orders may be off by as much.", "B3LYP began from r²SCAN's result, and ran on a coarser k-mesh. Its energy is corrected to the usual mesh by the change that r²SCAN shows between the two, which in a metal leaves it uncertain by 5 to 20 meV per atom."], "values": {"volume_Å3_per_atom": 9.06, "density_g_per_cm3": 6.11, "formation_energy_eV_per_atom": -0.076, "band_gap_eV": 0.0, "magnetic_order": "ferromagnetic", "net_spin_moment_μB_per_formula_unit": 2.81, "largest_atomic_spin_moment_μB": 2.88}, "structure": {"cell": {"a": 5.722, "b": 2.973, "c": 4.261}, "sites": [["Fe", "4c", 0.168, 0.25, 0.1131], ["B", "4c", 0.0276, 0.25, 0.5867]], "relaxed_in": "B3LYP", "starting_structure": "a measured one from the Crystallography Open Database", "before_relaxation": {"space_group": "Pnma", "cell": {"a": 5.502, "b": 2.948, "c": 4.06}, "sites": [["Fe", "4c", 0.1771, 0.25, 0.1199], ["B", "4c", 0.0363, 0.25, 0.6141]]}}, "measured": ["Measured at 300 K: a = 5.502 Å, b = 2.948 Å and c = 4.060 Å (Bocarsly et al., Chemistry of Materials, 2019; COD 4003012). The relaxed volume is 10.1% larger. In the measured cell, the relaxed fractional coordinates put every atom within 0.13 Å of its measured place."], "notes_on_the_results": {"notes": ["Relaxed FeB: space group Pnma, 8 atoms in the primitive cell, 9.06 Å³ per atom, 6.11 g/cm³", "Neighbours: Fe has 7 B at 2.17 to 2.38 Å and 6 Fe (2 at 2.61 and 4 at 2.76 Å). B has 2 B at 1.69 Å (123° apart) and 7 Fe at 2.17 to 2.38 Å.", "Formation energy: −0.076 eV per atom, from ferromagnetic bcc Fe (space group Im-3m) and α-rhombohedral B (space group R-3m).", "Magnetism: ferromagnetic, with a net moment of 2.81 μB per formula unit (μ₀M = 1.805 T). The moments within atomic spheres, whose radii are about 0.4 of each atom's shortest bond and so grow with it, are Fe 2.88 μB. r²SCAN searched the magnetic orders from 21 collinear starts, and its best with opposed spins was then relaxed in B3LYP too. In B3LYP that lies 37 meV per Fe above parallel spins, give or take 40 on these k-meshes, which is too little to rank them. In r²SCAN itself, the best order with opposed spins lies 10.5 meV per Fe below parallel spins.", "r²SCAN had relaxed the crystal to 8.13 Å³ per atom.", "Band gap (B3LYP): none, so it is a metal."]}, "run_times": {"this_calculation": ["r²SCAN single point, 18 runs (8 atoms): from 4 s (144 k-points, spin-polarised) to 10 s (490 k-points, spin-polarised, light settings) on 4 vCPUs (AMD EPYC), summing to 2.2 min.", "r²SCAN single point, 18 runs (spin-polarised): from 3 s (16 atoms, 144 k-points) to 27 s (8 atoms, 1,296 k-points) on 16 vCPUs, summing to 3.2 min.", "r²SCAN relaxation, 4 runs (spin-polarised): from 5 s (8 atoms, 630 k-points, 8 steps) to 33 s (8 atoms, 1,296 k-points, 5 steps) on 16 vCPUs, summing to 67 s.", "B3LYP single point, 6 runs (spin-polarised): from 4.4 min (8 atoms, 288 k-points) to 13 min (16 atoms, 144 k-points) on 16 vCPUs, summing to 52 min.", "B3LYP relaxation, 2 runs (spin-polarised): 46 min (8 atoms, 288 k-points, 13 steps) and 52 min (16 atoms, 144 k-points, 12 steps) on 16 vCPUs.", "Together these used 41 vCPU-hours."]}}